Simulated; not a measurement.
{"formula": "Na3AlBi2", "space_group": "Ibam", "property": "effective masses", "method": {"name": "r²SCAN+rVV10 without spin–orbit coupling or phonons, as the bare bands' conductivity masses, averaged over each edge's carriers at 300 K", "program": "The DFT code and BoltzTraP2 26.3.1", "known_error": "In our tests on two lead chalcogenides, of whose gaps spin–orbit coupling takes much, masses without it were about four times the measured ones or more."}, "notes": ["A carrier's mass is the harmonic mean over directions.", "The distance to the next band is the least at one k-point, among the states within 0.1 eV of the edge.", "Coordinates of k are in the reciprocal axes of the conventional cell.", "The remaining notes are on the crystal's structure and ground state.", "The ground state's two gaps alone don't show whether spin–orbit coupling has inverted the bands.", "Without spin–orbit coupling, the gap in r²SCAN+rVV10 of a compound of Pb, Bi or Po can be far wider than the real one, as it is in PbTe and Bi₂Te₃.", "With spin–orbit coupling a gap in r²SCAN+rVV10 is usually too narrow, unless the bands are inverted, so it needn't be nearer the real one than the gap without."], "caution": "Some of these results are doubtful; see the notes after them.", "structure": {"cell": {"a": 6.647, "b": 15.221, "c": 6.872}, "sites": [["Na", "4a", 0, 0, 0.25], ["Na", "8j", 0.2649, 0.3256, 0], ["Al", "4b", 0.5, 0, 0.25], ["Bi", "8j", 0.2088, 0.6155, 0]], "relaxed_in": "r²SCAN+rVV10", "starting_structure": "a calculated one, made by putting other elements into a structure from the Materials Project or the Crystallography Open Database and relaxing it with the learned potential PET-OMat"}, "values": {"electron_mass_mₑ": 0.53, "electron_masses_by_direction_mₑ": {"along a": 0.41, "along b": 0.52, "along c": 0.76}, "electron_density_of_states_mass_mₑ": 0.91, "effective_density_of_conduction_states_at_300_K_per_cm3": 2.2e+19, "conduction_bottom_at": "near k = (0, 1, 0.18)", "distance_to_the_next_conduction_band_eV": 0.44, "hole_mass_mₑ": 0.5, "hole_masses_by_direction_mₑ": {"along c": 0.32, "along a": 0.47, "along b": 1.3}, "hole_density_of_states_mass_mₑ": 0.79, "effective_density_of_valence_states_at_300_K_per_cm3": 1.8e+19, "valence_top_at": "Γ", "distance_to_the_next_valence_band_eV": 0.04}, "ground_state": {"method": "r²SCAN+rVV10", "program": "dft", "energy_above_hull_meV_per_atom": 12, "magnetic_order": "none"}, "notes_on_the_results": {"notes": ["Spin–orbit coupling, which is left out, takes much of HSE06's gap, so the real masses may be far from these, and even several times lighter.", "HSE06 puts the conduction bottom at Γ, so the electrons' masses may differ from these.", "Spin–orbit coupling may invert these bands, which would make these masses false.", "The remaining notes are on the crystal's structure and ground state.", "The crystal's relaxation moved far from the starting structure."]}, "run_times": {"this_property": ["r²SCAN+rVV10 single point with band energies, 6 runs (12 atoms, 64 k-points): from 7 s (bands at 32 k-points) to 25 s (bands at 320 k-points) on 16 vCPUs (Intel Xeon), summing to 1.7 min.", "r²SCAN+rVV10 single point with band energies (12 atoms, 64 k-points, bands at 1 k-point): 10 s on 4 vCPUs (Intel Xeon).", "BoltzTraP2, band interpolation and Boltzmann transport (12 atoms, 4 bands, 720 irreducible k-points): 18 s on 4 vCPUs (AMD EPYC).", "Together these used 29 vCPU-minutes."]}}